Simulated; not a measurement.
{"formula": "KYSeS", "space_group": "R3m", "property": "relaxed structure and formation energy", "method": {"name": "r²SCAN+rVV10", "program": "dft"}, "notes": ["A learned potential took the relaxation's first steps, and DFT finished it. No distortion of lower symmetry was looked for, except any that an order of spins or orbitals brings, so the crystal may be unstable against one.", "The hull is built from a list of measured and predicted phases of these elements, in the same method. Most of those were relaxed by a learned potential and then loosely by DFT, which in a few left the potential's cell as it was.", "In our tests the cohesive energies of 22 transition metals missed by 0.4 eV per atom on average, and a compound carries its elements' errors in proportion.", "Our list of phases has no other structure of this formula, so none was compared.", "The gap in r²SCAN+rVV10 is typically 20 to 30% too narrow, by our tests."], "values": {"formation_energy_eV_per_atom": -2.127, "energy_above_hull_meV_per_atom": 5, "cohesive_energy_eV_per_atom": 4.89, "band_gap_eV": 2.38, "gap_is_direct": false, "least_direct_gap_eV": 3.13, "density_g_per_cm3": 3.68, "volume_Å3_per_atom": 26.98, "magnetic_order": "none", "dimensions_of_bonding": 3, "is_polar": true, "nearest_neighbours_Å": {"Y–S": 2.77, "Y–Se": 2.86, "K–S": 3.19}, "neighbours": {"K": "3 S at 3.19 Å and 3 Se at 3.24 Å [KS₃Se₃ octahedron, angles 78 to 101°]", "Y": "3 S at 2.77 Å and 3 Se at 2.86 Å [YS₃Se₃ octahedron, angles 87 to 95°]", "Se": "3 Y at 2.86 Å and 3 K at 3.24 Å", "S": "3 Y at 2.77 Å and 3 K at 3.19 Å"}, "lowest_mixture_of_other_formulas": [{"formula": "KYS2", "space_group": "R-3m", "share_of_atoms": 0.5, "formation_energy_eV_per_atom": -2.206, "structure_is_from": "the Materials Project"}, {"formula": "KYSe2", "space_group": "R-3m", "share_of_atoms": 0.5, "formation_energy_eV_per_atom": -2.06, "structure_is_by_analogy": true}], "energy_above_that_mixture_meV_per_atom": 5}, "structure": {"cell": {"a": 4.099, "c": 22.245}, "sites": [["K", "3a", 0, 0, 0], ["Y", "3a", 0, 0, 0.4945], ["Se", "3a", 0, 0, 0.2337], ["S", "3a", 0, 0, 0.7629]], "relaxed_in": "r²SCAN+rVV10", "before_relaxation": {"source": "a calculated one from the Open Quantum Materials Database", "space_group": "R3m", "cell": {"a": 4.129, "c": 22.585}, "sites": [["K", "3a", 0, 0, 0], ["Y", "3a", 0, 0, 0.4953], ["Se", "3a", 0, 0, 0.234], ["S", "3a", 0, 0, 0.7651]]}}, "notes_on_the_results": {"notes": ["Through its 3 Se and 3 S, Y shares edges with 6 Y. That count leaves out K.", "The formation energy is relative to bcc K, hcp Y (ferromagnetic in r²SCAN+rVV10, unlike the real metal; the moments lower that metal by about 40 meV per Y atom), trigonal Se and orthorhombic S₈.", "No moments survive from a start with parallel spins.", "The band gap is indirect, from Γ to the zone-boundary point k = (0, 0.5, 1). The least direct gap lies at the zone-boundary point k = (0, 0.5, 1). Here k is in the reciprocal axes of the conventional cell."], "on_the_method": {"known_error": "On compounds with a large volume per atom in our tests, it missed measured formation enthalpies by 0.06 eV per atom and volumes by 1.7% on average. Its competing phases and elements may have used any of our builds. Put on one zero, their energies agreed within 0.13 meV per atom in nine of ten, but about one magnetic run in fifty ended in another state."}}, "run_times": {"relaxation_and_ground_state": ["The learned potential PET-MAD, first guess at the structure, which DFT may not use (4 atoms): 9 s on 4 vCPUs (Intel Xeon).", "r²SCAN+rVV10 single point, 2 runs (4 atoms): 4 s (100 k-points, spin-polarised) and 6 s (392 k-points) on 4 vCPUs (AMD EPYC).", "r²SCAN+rVV10 relaxation (4 atoms, 100 k-points, 5 steps): 6 s on 4 vCPUs (AMD EPYC).", "r²SCAN+rVV10 single point with band energies, 2 runs (4 atoms, 100 k-points): 3 s (bands at 8 k-points) and 5 s (bands at 68 k-points) on 4 vCPUs (AMD EPYC).", "Together these used 2.2 vCPU-minutes."]}}